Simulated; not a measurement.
{"formula": "Tb4PtGa12", "space_group": "Im-3m", "property": "phonon-limited electrical resistivity", "method": {"name": "Harmonic phonons and their coupling to the electrons by linear response in r²SCAN, without spin–orbit coupling, and then the Boltzmann equation, whose result our own script scales to the converged plasma energy", "program": "our DFT code", "known_error": "In our tests it gave 0.35 to 1.6 times the measured resistivities of 37 compounds, and typically 0.85 times, but no crystal in those tests has 4f moments."}, "notes": ["The mesh of phonons stands for a supercell 15 Å wide. The electrons' smearing of 0.4 eV, with which the phonons were calculated, can hide a weak charge-density wave. For the sums over the Fermi surface, the phonons and their coupling were interpolated onto a much denser mesh.", "The wire is a square one along an edge of the cubic cell, whose walls scatter every electron diffusely. Wires in other directions may differ: in our two tests on cubic metals, they gave up to 7% more in NiAl, and about twice as much in ReO₃.", "The 4f moments of Tb, which would scatter the carriers too, are left out. Spin–orbit coupling is left out, which may matter with Pt.", "In our tests on 20 superconductors, λ in r²SCAN was typically 1.5 times the value inferred from experiment.", "The remaining notes are on the crystal's structure and ground state.", "Tb is calculated as trivalent, with its 4f electrons held in the core, so their moment and levels are left out. Its PAW file is pslibrary's, regenerated with an added f projector that was set by agreement with VASP.", "The ground state's values with spin–orbit coupling are our DFT code's without it, plus the changes that VASP finds in r²SCAN, since our DFT code can't add it with our PAW files that hold 4f electrons in the core."], "caution": "Some of these results are doubtful; see the notes after them.", "values": {"resistivity_300K_microohm_cm": 28, "resistivity_rise_300K_percent_per_K": 0.35, "resistivity_77K_microohm_cm": 4.9, "resistivity_of_8nm_wire_along_best_of_three_axes_300K_microohm_cm": 60, "current_weighted_mean_free_path_300K_nm": 11, "drude_lifetime_300K_fs": 14, "electronic_thermal_conductivity_by_wiedemann_franz_300K_W_per_m_K": 27, "plasma_energy_eV": 3.5, "root_mean_square_fermi_speed_1e6_m_per_s": 0.67, "states_of_both_spins_at_fermi_level_per_eV_per_atom": 0.2, "electron_phonon_coupling_lambda": 0.29, "transport_electron_phonon_coupling": 0.29, "phonon_energy_below_which_half_of_the_transport_coupling_lies_meV": 14, "phonon_energy_below_which_half_of_the_resistivity_at_77K_lies_meV": 12}, "structure": {"cell": {"a": 8.57}, "sites": [["Tb", "8c", 0.25, 0.25, 0.25], ["Pt", "2a", 0, 0, 0], ["Ga", "12d", 0.25, 0, 0.5], ["Ga", "12e", 0.2979, 0, 0]], "relaxed_in": "r²SCAN", "starting_structure": "a calculated one from the Materials Project"}, "ground_state": {"method": "r²SCAN", "program": "our DFT code", "energy_above_hull_meV_per_atom": 0, "magnetic_order_without_4f_moments": "none"}, "notes_on_the_results": {"notes": ["In μΩ cm, the resistivity is 1207 times the transport coupling, λ_tr, over the square of the plasma energy in eV, times 0.97 for how fully 300 K excites the phonons, and times 1.01 for the rest: the current favours the states that scatter least, and the bands change within kT of the Fermi level. The rise with temperature and the value at 77 K are by Ziman's formula, which at 77 K lay 10 to 80% above the full Boltzmann equation in our tests.", "The mean free path isn't scaled to the converged plasma energy, and its convergence with the mesh for the Fermi surface wasn't checked. With an eighth of the points on the mesh for the Fermi surface, the resistivity comes out 1% lower, and the wire's differs by under 1%. The full mesh's density of states is within 3% of the converged one. The phonons' own mesh wasn't refined."]}, "run_times": {"this_property": ["Our DFT code, r²SCAN single point, 2 runs (17 atoms): 9 s (3×3×3 k-mesh) and 22 s (7×7×7 k-mesh) on 4 vCPUs (AMD EPYC).", "Our DFT code, r²SCAN relaxation (17 atoms, 5×5×5 k-mesh, 2 steps): 9 s on 16 vCPUs (AMD EPYC).", "Our DFT code, r²SCAN DFPT electron–phonon coupling with its ground state, Boltzmann resistivity and Eliashberg equations (17 atoms, 4×4×4 k-mesh, 2×2×2 q-mesh, 12×12×12 fine k- and q-mesh): 51 min on 60 vCPUs (Intel Xeon).", "Together these used 51 vCPU-hours."]}}